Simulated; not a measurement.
{"formula": "Y3CoSi3", "space_group": "C2/m", "property": "Bader charges", "method": {"name": "r²SCAN, with Bader's analysis of the density", "program": "our DFT code", "known_error": "In our tests on over 100 crystals, our DFT code's and VASP's mean charges of an element differed by 0.01 e in the median, and by about 0.3 e at most, in perchlorates, where our DFT code's match a calculation with all the electrons."}, "notes": ["Sites are numbered by element in the order of the structure's list, and are given only where an element's atoms differ by 0.05 e or more.", "A Bader charge is not an oxidation state: in a salt it's usually smaller, and in an alloy it also counts how the atoms share the space.", "Our own script averages the atoms' charges, and gives any maximum of the density on a bond between two like atoms of a non-metal or metalloid to those atoms.", "Electrons between the atoms, as in an electride, count as an atom's unless the density has a maximum there.", "The remaining notes are on the crystal's structure and ground state.", "r²SCAN puts the magnetic metals Cr, Fe and Co too low in energy beside many of their compounds, so one that has been made can seem unstable, most of all where that element is among its competing phases.", "r²SCAN can give a metal moments that are too large, or that the real one lacks, and can choose the wrong order."], "structure": {"cell": {"a": 10.465, "b": 4.187, "c": 13.505, "beta": 110.97}, "sites": [["Y", "4i", 0.028, 0, 0.3814], ["Y", "4i", 0.1023, 0, 0.9206], ["Y", "4i", 0.2478, 0, 0.2273], ["Co", "4i", 0.2526, 0, 0.5872], ["Si", "4i", 0.3558, 0, 0.4556], ["Si", "4i", 0.3893, 0, 0.9235], ["Si", "4i", 0.4448, 0, 0.7587]], "relaxed_in": "r²SCAN", "starting_structure": "a calculated one from the Open Quantum Materials Database"}, "values": {"mean_charges_e": {"Y": 1.55, "Co": -0.65, "Si": -1.33}, "charges_of_unlike_sites_e": {"Y1": 1.61, "Y2": 1.48, "Y3": 1.54, "Si1": -0.85, "Si2": -1.59, "Si3": -1.55}, "mean_basin_volumes_Å3": {"Y": 16.3, "Co": 16.2, "Si": 24.4}}, "ground_state": {"method": "r²SCAN", "program": "our DFT code", "energy_above_hull_meV_per_atom": 11, "magnetic_order": "antiferromagnetic"}, "run_times": {"this_property": ["Our DFT code, r²SCAN single point with Bader charges (28 atoms, 168 k-points, spin-polarised): 96 s on 16 vCPUs (AMD EPYC)."]}}